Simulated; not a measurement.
{"material": "amorphous W₇₀B₁₇Si₁₃", "family": "amorphous metals", "design": {"base": "W", "second": "B", "second_percent": 17, "third": "Si", "third_percent": 13, "fourth": null, "fourth_percent": 0}, "nominal_atomic_percent": {"B": 17.0, "Si": 13.0, "W": 70.0}, "method": "One cell of this glass, which learned potentials quenched from the melt and DFT then relaxed. One cell's values scatter about the glass's. So fast a quench leaves more disorder than a real glass has, and the composition may really crystallise or unmix. VASP then calculated the cells in r²SCAN at one k-point, without spin. A cell counts as relaxed if no force is over 0.15 eV/Å. A learned potential proposes how the ions follow a strain, and directions in which it slides are pinned. That can leave one cell's modulus a fifth too high. The moduli are Voigt's averages, an upper bound. Neighbours are counted within the mean of their solid-angle shells (but within 0.4 Å of the sum of their covalent radii for a pair of B or P with B, Si, P or Ge), and their means are over the atoms. The mean bond length is over all those pairs. The check against measurements used each kind of bond's median instead, and not this mean. The formation energy is from the elements' crystals and molecules, whose runs had their own cutoff and k-meshes, with no correction.", "check_against_measurements": {"summary": "Against measurements on amorphous metals, this method's mean error, and its root-mean-square error in a change, were: density 3% high and 9% (31 cases); Young's modulus 9% low and 17% (58 cases, and 2 with no value). Over amorphous materials of all sorts, they were 1% high and 2% for 50 bond lengths, and 1% high and 13% for 53 coordination numbers. No formation energy or thermal conductivity was compared. Magnetisations were compared almost only for alloys rich in Fe, Co and Ni. The spins start parallel, so a dilute alloy can keep a moment here and really be no ferromagnet, as Co₄₅Y₅₅ did, with 0.12 T.", "properties": {"density": {"bar": "missed, with an error in a change of 9%, against a bar of 5.5% and 80% for predicting no change", "least_change_taken_as_resolved": "10%"}, "Young's modulus": {"bar": "missed, with an error in a change of 17% (20% among films), against a bar of 11% and 81% for predicting no change", "least_change_taken_as_resolved": "22%"}}}, "atoms_in_the_cell": {"B": 16, "Si": 13, "W": 68}, "density_g_per_cm3": 15.818, "youngs_modulus_gpa": null, "mean_coordination": 11.959, "mean_bond_length_angstrom": 2.756, "formation_energy_ev_per_atom": 0.141, "bulk_modulus_gpa": null, "shear_modulus_gpa": null, "failures": [], "structure_from_the_learned_potential": {"cubic_cell_side_angstrom": 11.123, "positions_angstrom": {"B": [[1.935, 7.911, 9.682], [10.809, 1.394, 10.613], [7.465, 2.148, 10.373], [1.899, 5.566, 7.348], [2.424, 5.076, 5.667], [2.086, 8.579, 4.02], [2.901, 8.304, 2.359], [2.21, 11.065, 9.653], [10.314, 9.537, 0.773], [10.282, 8.953, 7.211], [2.461, 1.094, 4.329], [7.238, 5.847, 6.397], [10.282, 2.404, 7.2], [10.272, 2.138, 2.458], [4.946, 10.424, 3.155], [5.393, 4.949, 1.026]], "Si": [[8.01, 7.089, 10.867], [2.315, 3.183, 9.955], [8.557, 8.414, 4.286], [8.793, 0.442, 4.679], [8.929, 3.67, 0.725], [4.017, 9.1, 6.926], [6.173, 1.76, 4.457], [0.703, 5.838, 1.142], [8.002, 6.394, 8.444], [1.335, 4.056, 4.215], [2.944, 0.163, 7.589], [10.542, 6.714, 3.839], [4.777, 2.008, 6.767]], "W": [[2.625, 10.534, 2.797], [8.006, 1.748, 6.685], [10.457, 4.5, 2.704], [0.15, 0.296, 4.071], [8.074, 2.72, 2.976], [4.363, 4.612, 10.204], [4.385, 1.492, 2.497], [6.662, 6.769, 4.34], [9.095, 7.107, 6.245], [10.209, 2.69, 4.874], [1.768, 9.616, 0.225], [8.007, 0.16, 9.015], [6.297, 3.863, 5.872], [1.215, 9.483, 8.22], [8.482, 4.897, 4.605], [4.49, 5.902, 5.538], [5.693, 10.915, 7.666], [3.561, 7.029, 8.414], [7.474, 5.465, 1.833], [9.237, 10.091, 2.688], [0.352, 4.101, 8.207], [0.956, 1.521, 8.672], [0.2, 0.364, 1.376], [7.208, 4.67, 10.228], [4.032, 1.547, 9.263], [8.8, 4.255, 7.289], [5.729, 5.52, 8.068], [0.317, 3.223, 0.336], [11.063, 7.745, 10.721], [2.056, 10.231, 5.547], [0.255, 7.012, 7.985], [6.343, 2.711, 8.611], [0.538, 8.716, 2.456], [2.27, 7.428, 6.024], [10.54, 0.161, 6.785], [3.638, 3.138, 4.732], [8.262, 9.838, 6.786], [5.511, 7.007, 10.974], [5.899, 0.298, 10.689], [3.483, 4.023, 7.586], [6.468, 8.772, 9.177], [2.804, 1.176, 0.432], [6.628, 10.019, 4.694], [9.388, 2.511, 9.32], [7.953, 9.623, 0.195], [1.356, 2.136, 6.067], [5.852, 2.763, 0.719], [4.316, 8.526, 4.26], [9.172, 8.422, 8.965], [2.105, 6.374, 3.453], [2.903, 7.091, 0.444], [3.88, 9.519, 9.641], [6.309, 7.951, 6.677], [4.658, 9.464, 1.134], [3.145, 4.151, 1.489], [6.904, 8.337, 2.248], [1.527, 2.251, 2.681], [1.7, 5.553, 9.88], [5.617, 4.161, 3.225], [4.332, 0.184, 5.159], [4.639, 6.603, 2.442], [11.065, 8.775, 5.236], [10.435, 10.601, 9.898], [6.818, 0.231, 2.318], [0.137, 5.414, 5.819], [9.878, 5.367, 10.032], [9.495, 7.334, 1.722], [8.779, 1.181, 0.718]]}}, "structure_relaxed_by_dft": {"cubic_cell_side_angstrom": 11.103, "positions_angstrom": {"B": [[1.934, 7.879, 9.663], [10.865, 1.362, 10.544], [7.484, 2.116, 10.33], [1.884, 5.561, 7.358], [2.453, 5.023, 5.694], [2.125, 8.625, 4.046], [2.904, 8.33, 2.319], [2.253, 11.047, 9.64], [10.329, 9.487, 0.792], [10.332, 8.982, 7.306], [2.452, 1.113, 4.338], [7.234, 5.838, 6.394], [10.199, 2.388, 7.1], [10.229, 2.152, 2.41], [4.954, 10.425, 3.16], [5.343, 4.931, 1.039]], "Si": [[7.944, 7.096, 10.85], [2.297, 3.179, 10.005], [8.489, 8.481, 4.403], [8.758, 0.541, 4.556], [8.888, 3.648, 0.726], [4.036, 9.015, 6.92], [6.173, 1.731, 4.414], [0.644, 5.871, 1.107], [7.927, 6.304, 8.408], [1.395, 4.108, 4.148], [3.072, 0.086, 7.617], [10.464, 6.758, 3.864], [4.788, 2.06, 6.742]], "W": [[2.64, 10.533, 2.812], [7.876, 1.652, 6.594], [10.424, 4.519, 2.66], [0.136, 0.289, 4.071], [8.015, 2.761, 3.023], [4.319, 4.633, 10.196], [4.345, 1.51, 2.493], [6.625, 6.802, 4.382], [9.093, 7.101, 6.286], [10.18, 2.726, 4.834], [1.808, 9.6, 0.202], [8.03, 0.118, 9.006], [6.342, 3.867, 5.797], [1.292, 9.459, 8.18], [8.502, 4.976, 4.553], [4.486, 5.885, 5.596], [5.683, 10.916, 7.603], [3.523, 6.965, 8.422], [7.429, 5.469, 1.795], [9.222, 10.018, 2.701], [0.322, 4.061, 8.143], [1.027, 1.504, 8.537], [0.191, 0.338, 1.377], [7.173, 4.608, 10.206], [4.042, 1.572, 9.261], [8.824, 4.224, 7.19], [5.693, 5.397, 8.033], [0.272, 3.197, 0.335], [11.021, 7.752, 10.671], [2.024, 10.278, 5.577], [0.258, 7.006, 7.967], [6.38, 2.656, 8.553], [0.559, 8.688, 2.485], [2.29, 7.4, 6.007], [10.486, 0.19, 6.796], [3.671, 3.122, 4.716], [8.293, 9.797, 6.772], [5.455, 6.925, 10.944], [5.926, 0.306, 10.66], [3.347, 3.922, 7.683], [6.485, 8.842, 9.335], [2.746, 1.204, 0.408], [6.644, 10.131, 4.725], [9.398, 2.403, 9.243], [8.039, 9.643, 0.253], [1.336, 2.238, 5.988], [5.845, 2.754, 0.67], [4.336, 8.543, 4.268], [9.06, 8.336, 8.922], [2.114, 6.423, 3.439], [2.85, 7.044, 0.457], [3.91, 9.486, 9.581], [6.325, 7.925, 6.853], [4.689, 9.422, 1.166], [2.989, 4.242, 1.549], [6.93, 8.3, 2.268], [1.478, 2.226, 2.72], [1.627, 5.513, 9.839], [5.598, 4.161, 3.217], [4.312, 0.201, 5.168], [4.632, 6.608, 2.466], [11.087, 8.708, 5.275], [10.478, 10.536, 9.843], [6.801, 0.267, 2.29], [0.166, 5.422, 5.775], [9.781, 5.314, 9.95], [9.512, 7.269, 1.697], [8.804, 1.159, 0.686]]}}, "notes_on_the_results": {"why_null": "Values of youngs_modulus_gpa, bulk_modulus_gpa and shear_modulus_gpa that aren't known to be sound are left out."}, "run_times": ["melt and quench on the learned potential PET-MAD-S 1.6, 6 runs (97 to 103 atoms): 3,797 to 4,619 s each on 4 vCPUs (Intel Xeon).", "r²SCAN relaxation in VASP, 6 runs (97 to 103 atoms): 958 to 2,052 s each on 16 vCPUs (AMD EPYC, Intel Xeon).", "r²SCAN elastic constants in VASP, 6 runs (97 to 103 atoms): 1,395 to 2,702 s each on 16 vCPUs (AMD EPYC, Intel Xeon)."]}